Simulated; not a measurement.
{"formula": "VCoRh", "space_group": "Cm", "property": "Bader charges", "method": {"name": "r²SCAN, with Bader's analysis of the density", "program": "our DFT code", "known_error": "In our tests on over 100 crystals, our DFT code's and VASP's mean charges of an element differed by 0.01 e in the median, and by about 0.3 e at most, in perchlorates, where our DFT code's match a calculation with all the electrons."}, "notes": ["Sites are numbered by element in the order of the structure's list, and are given only where an element's atoms differ by 0.05 e or more.", "A Bader charge is not an oxidation state: in a salt it's usually smaller, and in an alloy it also counts how the atoms share the space.", "Our own script averages the atoms' charges, and gives any maximum of the density on a bond between two like atoms of a non-metal or metalloid to those atoms.", "Electrons between the atoms, as in an electride, count as an atom's unless the density has a maximum there.", "The remaining notes are on the crystal's structure and ground state.", "r²SCAN puts the magnetic metals Cr, Fe and Co too low in energy beside many of their compounds, so one that has been made can seem unstable, most of all where that element is among its competing phases.", "r²SCAN can give a metal moments that are too large, or that the real one lacks, and can choose the wrong order."], "structure": {"cell": {"a": 8.032, "b": 3.766, "c": 5.168, "beta": 105.33}, "sites": [["V", "2a", 0, 0, 0], ["V", "2a", 0.3051, 0, 0.6104], ["Co", "2a", 0.3261, 0, 0.1332], ["Co", "2a", 0.6472, 0, 0.2934], ["Rh", "2a", 0.6597, 0, 0.8076], ["Rh", "2a", 0.9753, 0, 0.4755]], "relaxed_in": "r²SCAN", "starting_structure": "a calculated one from the Alexandria database"}, "values": {"mean_charges_e": {"V": 1.14, "Co": -0.21, "Rh": -0.93}, "charges_of_unlike_sites_e": {"Co1": -0.33, "Co2": -0.09}, "mean_basin_volumes_Å3": {"V": 9.5, "Co": 11.8, "Rh": 16.4}}, "ground_state": {"method": "r²SCAN", "program": "our DFT code", "energy_above_hull_meV_per_atom": 64, "magnetic_order": "ferrimagnetic"}, "run_times": {"this_property": ["Our DFT code, r²SCAN single point with Bader charges (6 atoms, 1,280 k-points, spin-polarised): 87 s on 16 vCPUs (AMD EPYC)."]}}